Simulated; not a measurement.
{"formula": "Cs2GeH4", "space_group": "P2_1/m", "property": "effective masses", "method": {"name": "r²SCAN+rVV10 without spin–orbit coupling or phonons, as the bare bands' conductivity masses, averaged over each edge's carriers at 300 K", "program": "The DFT code and BoltzTraP2 26.3.1", "known_error": "We have no test on bands as narrow as its holes', whose masses depend strongly on the functional, and whose real carriers often hop as small polarons, while in our tests the electrons' masses of 12 semiconductors were 8% off HSE06's."}, "notes": ["A carrier's mass is the harmonic mean over directions.", "The distance to the next band is the least at one k-point, among the states within 0.1 eV of the edge.", "Coordinates of k are in the reciprocal axes of the conventional cell.", "The remaining notes are on the crystal's structure and ground state.", "The gap in r²SCAN+rVV10 is typically 20 to 30% too narrow, by our tests."], "structure": {"cell": {"a": 7.68, "b": 4.976, "c": 10.698, "beta": 106.63}, "sites": [["Cs", "2e", 0.2006, 0.25, 0.4021], ["Cs", "2e", 0.7399, 0.25, 0.9562], ["Ge", "2e", 0.656, 0.25, 0.2949], ["H", "2e", 0.1084, 0.25, 0.1283], ["H", "2e", 0.6215, 0.25, 0.4364], ["H", "4f", 0.1951, 0.5197, 0.6631]], "relaxed_in": "r²SCAN+rVV10", "starting_structure": "a calculated one from the Alexandria database"}, "values": {"electron_mass_mₑ": 0.91, "electron_masses_by_direction_mₑ": {"along b": 0.77, "along a": 0.85, "normal to the ab plane": 1.2}, "electron_density_of_states_mass_mₑ": 1.4, "effective_density_of_conduction_states_at_300_K_per_cm3": 4.2e+19, "conduction_bottom_at": "near k = (0, 0.45, 0)", "distance_to_the_next_conduction_band_eV": 0.0, "hole_mass_mₑ": 9.9, "hole_masses_by_direction_mₑ": {"along b": 5.6, "normal to the ab plane": 12, "along a": 25}, "hole_density_of_states_mass_mₑ": 13, "effective_density_of_valence_states_at_300_K_per_cm3": 1.1e+21, "valence_top_at": "near k = (0.5, 0.33, −0.5)", "distance_to_the_next_valence_band_eV": 0.0}, "ground_state": {"method": "r²SCAN+rVV10", "program": "dft", "energy_above_hull_meV_per_atom": 74, "magnetic_order": "none"}, "run_times": {"this_property": ["r²SCAN+rVV10 single point with band energies, 6 runs (14 atoms, 24 k-points): from 12 s (bands at 44 k-points) to 20 s (bands at 320 k-points) on 16 vCPUs (Intel Xeon), summing to 96 s.", "r²SCAN+rVV10 single point with band energies (14 atoms, 24 k-points, bands at 1 k-point): 10 s on 4 vCPUs (Intel Xeon).", "BoltzTraP2, band interpolation and Boltzmann transport (14 atoms, 4 bands, 725 irreducible k-points): 23 s on 4 vCPUs (AMD EPYC).", "Together these used 28 vCPU-minutes."]}}